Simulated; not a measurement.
{"formula": "MgTiSiO5", "space_group": "Cc", "property": "dielectric response", "method": {"name": "r²SCAN perturbation theory, at 0 K", "program": "dft", "known_error": "In our tests against measurements, in r²SCAN, electronic permittivities under 5, in transition metals' compounds, were typically 10% off (4 crystals), and static ones from 20 to 40 were 16% off (20, mostly measured at room temperature)."}, "notes": ["The indices and the reflectance, at normal incidence, hold well below the gap and above the vibrations, and the polarisability is by Clausius and Mossotti's relation. A single permittivity is a mean over directions, and the single index and the reflectance follow from the mean electronic permittivity. The principal indices are listed lowest first, and the birefringence is their spread.", "Tensors have x along a and y in the plane of a and b, and a Born tensor is that of the atom at its site's listed position, with a row for each direction of the field. An element's sites are numbered in the structure's order.", "The listed frequencies are harmonic, at Γ and transverse, with each degenerate set given once. Stability away from Γ wasn't calculated.", "The static permittivity is for a cell that keeps its shape, so it leaves out any part from a piezoelectric strain.", "The remaining notes are on the crystal's structure and ground state.", "In a wide-gap oxide of Ti, V, Nb, Ta, Mo or W, the gap in r²SCAN is typically 0 to 15% below the measured edge of absorption, by our tests."], "caution": "The crystal's structure or ground state is in some doubt; see the notes after the results.", "structure": {"cell": {"a": 6.817, "b": 8.139, "c": 7.076, "beta": 115.12}, "sites": [["Mg", "4a", 0, 0.1771, 0], ["Ti", "4a", 0.0668, 0.5108, 0.3018], ["Si", "4a", 0.0835, 0.1583, 0.5641], ["O", "4a", 0.0221, 0.2549, 0.7336], ["O", "4a", 0.0647, 0.4149, 0.0656], ["O", "4a", 0.1728, 0.2883, 0.4447], ["O", "4a", 0.2486, 0.0078, 0.681], ["O", "4a", 0.3795, 0.447, 0.901]], "relaxed_in": "r²SCAN", "starting_structure": "a calculated one from the Alexandria database"}, "values": {"static_permittivity": 39.9, "electronic_permittivity": 3.9, "ionic_permittivity": 36.0, "refractive_index": 1.97, "principal_refractive_indices": [1.901, 1.933, 2.083], "birefringence": 0.182, "reflectance_below_the_gap": 0.107, "electronic_polarisability_Å3_per_formula_unit": 10.4, "static_permittivity_tensor": [[28.7, 0, -25.2], [0, 11.0, 0], [-25.2, 0, 79.9]], "electronic_permittivity_tensor": [[3.8, 0, -0.19], [0, 3.61, 0], [-0.19, 0, 4.28]], "born_charges_e": [{"site": "Mg", "mean": 2.19, "tensor": [[2.22, 0, 0.09], [0.18, 2.38, -0.11], [0.16, 0.07, 1.97]]}, {"site": "Ti", "mean": 5.72, "tensor": [[5.54, -0.48, -0.93], [0.31, 4.61, 0.06], [-0.51, 1.09, 7.02]]}, {"site": "Si", "mean": 3.66, "tensor": [[3.53, -0.12, 0.71], [-0.01, 3.95, 0.38], [-0.16, -0.08, 3.48]]}, {"site": "O1", "mean": -2.14, "tensor": [[-1.58, 0.19, 0.37], [0.23, -2.88, -0.66], [0.45, -0.69, -1.95]]}, {"site": "O2", "mean": -2.81, "tensor": [[-1.93, 0.16, 1.7], [0, -1.68, -0.2], [1.67, -0.5, -4.83]]}, {"site": "O3", "mean": -2.09, "tensor": [[-1.74, -0.3, 0.19], [-0.14, -2.64, 0.8], [0.17, 0.82, -1.87]]}, {"site": "O4", "mean": -2.27, "tensor": [[-3.01, 0.44, -1.08], [0.56, -1.92, 0.28], [-0.81, 0.38, -1.86]]}, {"site": "O5", "mean": -2.27, "tensor": [[-3.03, 0.48, -1.04], [0.59, -1.83, 0.41], [-0.98, 0.37, -1.96]]}], "infrared_active_frequencies_cm-1": [86, 101, 136, 154, 163, 193, 193, 214, 216, 231, 277, 278, 295, 300, 309, 325, 331, 339, 344, 352, 368, 369, 389, 402, 440, 453, 469, 491, 498, 503, 539, 559, 567, 589, 601, 621, 734, 863, 876, 905, 909, 921, 936, 952, 1009], "permittivity_that_each_adds": [0.0, 22.9, 0.07, 2.52, 0.15, 1.78, 0.11, 0.98, 0.12, 0.0, 0.12, 0.45, 1.1, 0.12, 0.07, 0.78, 0.48, 0.2, 0.15, 0.06, 0.25, 0.02, 0.75, 0.03, 0.35, 0.36, 0.66, 0.01, 0.01, 0.05, 0.22, 0.01, 0.12, 0.09, 0.0, 0.03, 0.03, 0.32, 0.01, 0.17, 0.11, 0.06, 0.07, 0.01, 0.0], "other_optical_frequencies_cm-1": [], "highest_polar_longitudinal_frequency_cm-1": 1048}, "ground_state": {"method": "r²SCAN", "program": "dft", "energy_above_hull_meV_per_atom": 62, "magnetic_order": "none"}, "notes_on_the_results": {"notes": ["Of the 36.0 that the ions add to the mean permittivity, 22.9 comes from the vibration at 101 cm⁻¹ (kinetic energy 58% Ti and 34% O). The polar vibrations' mean frequency, weighted by what each adds and taken over inverse squares, is 120 cm⁻¹.", "The lowest optical vibration's kinetic energy is 80% O, and the highest one's 70% O and 29% Si.", "The remaining notes are on the crystal's structure and ground state.", "The crystal's relaxation moved far from the starting structure."]}, "run_times": {"this_property": ["r²SCAN DFPT Γ-point phonons, permittivity and Born charges with their ground state (16 atoms, 63 k-points, further k-points of its own for the field's response): 73 s on 16 vCPUs (Intel Xeon).", "r²SCAN DFPT Γ-point phonons with their ground state (16 atoms, 245 k-points): 88 s on 16 vCPUs (Intel Xeon).", "Together these used 43 vCPU-minutes."]}}